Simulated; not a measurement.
{"formula": "CrFeSi", "space_group": "Cmmm", "property": "electric field gradients and quadrupole couplings", "method": {"name": "r²SCAN", "program": "dft", "known_error": "In our tests on 74 crystals, none a known magnet or with a U, 83 quadrupole couplings lay typically 10% from the measured ones, but small ones can be far off, and in four salts with nearly degenerate d orbitals Fe's Mössbauer splittings were mostly 1.6 to 3 times too large."}, "notes": ["The gradients are for atoms at rest. Vzz is the tensor's principal value of largest size. A coupling is the size of eQVzz/h, for the isotope's tabulated quadrupole moment Q (Stone, IAEA, INDC(NDS)-0833, 2021). A site's number counts its element's sites in the structure's order.", "The gradients are those of the magnetic state, whose order, uneven filling of the orbitals or slight distortion can give a site a gradient or an asymmetry that the structure's symmetry forbids. Where it makes a site's atoms differ, the largest is given. An NQR line leaves out the hyperfine field of that order, which would split it.", "The remaining notes are on the crystal's structure and ground state.", "r²SCAN puts the magnetic metals Cr, Fe and Co too low in energy beside many of their compounds, so one that has been made can seem unstable, most of all where that element is among its competing phases.", "r²SCAN can give a metal moments that are too large, or that the real one lacks, and can choose the wrong order."], "caution": "Some of these results are doubtful; see the notes after them.", "values": {"sites": {"Cr1": {"Vzz_1e21_V_per_m2": 1.69, "asymmetry": 0.08, "Vzz_axis": "along b", "isotope": "53Cr", "quadrupole_coupling_size_MHz": 6.12, "highest_NQR_line_MHz": 3.06}, "Cr2": {"Vzz_1e21_V_per_m2": -2.2, "asymmetry": 0.06, "Vzz_axis": "along c", "isotope": "53Cr", "quadrupole_coupling_size_MHz": 7.96, "highest_NQR_line_MHz": 3.98}, "Fe": {"Vzz_1e21_V_per_m2": 1.95, "asymmetry": 0.04}, "Si": {"Vzz_1e21_V_per_m2": -0.62, "asymmetry": 0.69}}}, "structure": {"cell": {"a": 3.822, "b": 12.009, "c": 2.88}, "sites": [["Cr", "2a", 0, 0, 0], ["Cr", "2c", 0.5, 0, 0.5], ["Fe", "4i", 0, 0.3294, 0], ["Si", "4j", 0, 0.169, 0.5]], "relaxed_in": "r²SCAN", "starting_structure": "a calculated one from the Alexandria database"}, "ground_state": {"method": "r²SCAN", "program": "dft", "energy_above_hull_meV_per_atom": 106, "magnetic_order": "antiferromagnetic"}, "notes_on_the_results": {"notes": ["By Löwdin's projections, Cr1's d orbitals hold 5.27 electrons, and dxy + dx²−y² − (dxz + dyz)/2 − dz² is +0.05, with z along the axis of Vzz; Cr2's d orbitals hold 5.16 electrons, and dxy + dx²−y² − (dxz + dyz)/2 − dz² is −0.07, with z along the axis of Vzz. These counts move charge from anions to cations, so they compare only between sites with like neighbours, and to about 0.03 electron. A positive imbalance makes Vzz more positive, but uneven p orbitals, which aren't counted, often outweigh it.", "At Fe and Si, a coarser mesh of k-points may change the gradient by up to a quarter, or by 0.04 × 10²¹ V/m² where it is small."]}, "run_times": {"this_property": ["r²SCAN single point with electric field gradients, 2 runs (12 atoms, spin-polarised): 38 s (1,408 k-points) and 56 s (648 k-points) on 16 vCPUs.", "r²SCAN single point (12 atoms, 648 k-points, spin-polarised): 21 s on 16 vCPUs (AMD EPYC).", "Together these used 31 vCPU-minutes."]}}